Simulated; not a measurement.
{"material": "Os(0001) on Al₂O₃(11−20) (corundum structure)", "family": "metal films on oxides and halides", "design": {"metal": "Os(0001)", "substrate": "Al2O3(11-20)"}, "interface": "Os(0001) on Al₂O₃(11−20) (corundum structure)", "metal_structure": "hcp", "model": "A clean film on a clean face, at 0 K. It is strained to a common cell with at least six of its atoms to a layer, and never to a smaller one or a multiple of that, even where the two lattices match, so it usually meets the face at many different sites. The work of adhesion is the work to part them, or twice the metal's surface energy if that is less. The contact angle follows from it by the Young–Dupré equation.", "method": "r²SCAN+rVV10 with PAW at 450 eV, in the DFT code. The learned potential PET-MAD searched for the face's reconstruction and the film's placing, and DFT relaxed the lowest that it found, with the ceramic's lower half held and the film's outer layers rigid. There is no dipole correction. Each material's crystal and surface energy, and an insulator's band edges, were calculated once beforehand, and aren't among this design's timed runs.", "check_against_measurements": {"summary": "The work of adhesion was compared with published wetting, mostly read at second hand (Harding 1970, Ogino 1973, Li 1992, Gladkikh 2015, and others). Nearly all is of liquid drops, whose works were divided by 0.78, the median ratio of the liquids' measured tensions to the calculated surface energies. On 46 pairs, changes were 0.73 J/m² off, against 0.84 for predicting none, but changes of substrate alone were no better than predicting none, and Fe, Co and Ni on silica came out about 1 J/m² too low. So the least change is supported only for a change of metal. A single contact angle, fitted to all pairs, does better, at 0.60. Pairs that reacted in the laboratory were left out, though some are allowed here, such as Ti on MgO. The angle was not scored, and the height and the barrier are unchecked. Three pairs that were found later, on Y₂O₃ and BaTiO₃, were missed by 0.4 to 0.6 J/m², and leave those figures nearly as they are. Only 16 of the listed crystals were compared, so the rest are unchecked, as are films of Sb, Bi and compounds.", "properties": {"work of adhesion": {"bar": "missed, with an error in a change of 0.73 J/m² where at most 0.45 was allowed, and 73% of signs right where 80% were needed", "least_change_taken_as_resolved": "0.8 J/m²"}}, "failed": {"a work of adhesion's change between two substrates": "an error in a change of 0.68 J/m², against a bar of 0.45 and 0.60 for predicting no change"}}, "work_of_adhesion_J_per_m2": 1.62, "work_to_part_J_per_m2": 1.62, "work_to_part_before_sides_relax_J_per_m2": 2.54, "work_to_part_by_PET_MAD_J_per_m2": 0.86, "given_back_as_sides_relax_J_per_m2": {"film": 0.12, "ceramic": 0.8}, "contact_angle_degrees": 124, "metal_surface_energy_J_per_m2": 3.64, "ceramic_surface_energy_mean_of_both_faces_J_per_m2": 2.51, "first_layer_above_highest_ceramic_atom_angstrom": 1.9, "first_layer_to_nearest_ceramic_atom": {"Os–O": {"least_angstrom": 2.12, "mean_angstrom": 2.5, "film_atoms": 11, "film_atoms_near_the_least": 7, "near_means_within_angstrom": 0.35}, "Os–Al": {"least_angstrom": 2.68, "mean_angstrom": 3.0, "film_atoms": 11, "film_atoms_near_the_least": 5, "near_means_within_angstrom": 0.35}}, "in_the_top_angstrom_of_a_cell_of_the_bare_face": "3 O and 4 Al", "area_angstrom2": 71.2, "film_principal_strains": [0.0463, -0.0422], "angle_as_laid_between_film_shortest_in_plane_bond_and_face_shortest_repeat_degrees": 13.0, "k_mesh": [4, 3, 1], "electron_barrier_with_HSE06_edges_eV": 3.77, "ceramic_HSE06_gap_on_its_mesh_eV": 8.16, "barrier_range_over_the_middle_atoms_eV": 0.35, "barrier_definition": "The bulk's HSE06 conduction edge, lined up on the electrostatic potential at the slab's middle atoms, less the slab's r²SCAN+rVV10 Fermi level. The range is the span of those atoms' line-ups. That span is between single sites of a thin, relaxed slab, and isn't the mean's error. In 173 test designs the innermost atoms alone moved the mean by at most about 0.25 eV.", "bulk_HSE06_and_r2SCAN_edges_seconds_on_16_CPUs": 27, "structure_relaxed_by_PET_MAD": {"cell_angstrom": [[-6.986, 0.0, 0.0], [-1.041, -10.188, 0.0], [0.0, 0.0, 28.368]], "elements": ["O", "O", "O", "O", "O", "O", "Al", "Al", "Al", "Al", "Al", "Al", "Al", "Al", "O", "O", "O", "O", "O", "O", "O", "O", "O", "O", "O", "O", "Al", "Al", "Al", "Al", "Al", "Al", "Al", "Al", "O", "O", "O", "O", "O", "O", "O", "O", "O", "O", "O", "O", "Al", "Al", "Al", "Al", "Al", "Al", "Al", "Al", "O", "O", "O", "O", "O", "O", "O", "O", "O", "O", "O", "O", "Al", "Al", "Al", "Al", "Al", "Al", "Al", "Al", "O", "O", "O", "O", "O", "O", "Os", "Os", "Os", "Os", "Os", "Os", "Os", "Os", "Os", "Os", "Os", "Os", "Os", "Os", "Os", "Os", "Os", "Os", "Os", "Os", "Os", "Os", "Os", "Os", "Os", "Os", "Os", "Os", "Os", "Os", "Os", "Os", "Os", "Os", "Os", "Os", "Os", "Os", "Os", "Os", "Os", "Os", "Os", "Os"], "positions_angstrom": [[-2.269, -5.097, 5.5], [-1.748, -0.003, 5.5], [-4.524, -3.286, 5.752], [-5.044, -8.379, 5.752], [-6.476, -1.809, 5.753], [-6.997, -6.903, 5.753], [-2.913, -3.767, 6.387], [-3.434, -8.861, 6.387], [-1.103, -1.332, 6.388], [-1.623, -6.426, 6.388], [-4.738, -1.608, 6.476], [-5.259, -6.702, 6.476], [-6.262, -3.488, 6.475], [-6.782, -8.582, 6.475], [-1.038, -3.317, 7.044], [-1.558, -8.411, 7.044], [-2.978, -1.778, 7.046], [-3.499, -6.872, 7.046], [-5.76, -5.094, 7.277], [-5.24, -0.0, 7.277], [-5.5, -2.548, 7.971], [-6.021, -7.641, 7.971], [-0.75, -0.761, 8.097], [-1.271, -5.855, 8.097], [-3.264, -4.333, 8.097], [-3.785, -9.427, 8.097], [-6.073, -1.021, 8.82], [-6.594, -6.115, 8.82], [-4.927, -4.073, 8.821], [-5.447, -9.167, 8.821], [-1.46, -4.03, 8.76], [-1.98, -9.124, 8.76], [-2.555, -1.064, 8.76], [-3.076, -6.158, 8.76], [-6.75, -4.314, 9.521], [-7.271, -9.407, 9.521], [-4.249, -0.78, 9.521], [-4.77, -5.874, 9.521], [-2.007, -2.547, 9.713], [-2.527, -7.641, 9.713], [-2.279, -5.09, 10.279], [-1.744, 0.007, 10.29], [-4.51, -3.337, 10.496], [-5.032, -8.444, 10.505], [-6.471, -1.772, 10.484], [-7.011, -6.889, 10.473], [-2.827, -3.584, 11.177], [-3.338, -8.696, 11.222], [-1.164, -1.491, 11.173], [-1.711, -6.595, 11.168], [-4.67, -1.507, 11.162], [-5.224, -6.618, 11.139], [-6.302, -3.614, 11.202], [-6.827, -8.722, 11.229], [-1.025, -3.307, 11.87], [-1.534, -8.394, 11.944], [-2.989, -1.771, 11.89], [-3.56, -6.855, 11.875], [-5.821, -5.146, 12.027], [-5.214, -0.045, 12.099], [-5.53, -2.591, 12.74], [-6.048, -7.667, 12.767], [-0.741, -0.748, 12.88], [-1.35, -5.829, 12.832], [-3.264, -4.262, 13.002], [-3.71, -9.361, 12.981], [-5.982, -1.021, 13.555], [-6.579, -6.043, 13.455], [-4.998, -3.885, 13.961], [-5.409, -9.078, 13.849], [-1.476, -3.934, 13.503], [-1.936, -8.972, 13.661], [-2.505, -1.054, 13.497], [-3.215, -6.099, 13.468], [-6.949, -4.432, 14.278], [-7.24, -9.539, 14.29], [-4.108, -0.779, 14.261], [-4.874, -5.748, 14.25], [-1.848, -2.452, 14.408], [-2.523, -7.421, 14.416], [-1.087, -1.962, 16.36], [-3.134, -3.794, 16.414], [-2.724, -6.648, 16.409], [-2.532, -9.383, 16.466], [-5.542, -2.852, 16.391], [-5.163, -5.67, 16.417], [-4.892, -8.425, 16.421], [-3.576, -0.952, 16.402], [-7.602, -4.69, 16.375], [-7.258, -7.435, 16.46], [-7.055, -10.148, 16.413], [-1.975, -0.67, 18.493], [-4.054, -2.48, 18.515], [-3.676, -5.267, 18.496], [-3.345, -8.02, 18.571], [-6.509, -1.544, 18.499], [-6.13, -4.336, 18.504], [-5.782, -7.106, 18.544], [-5.456, -9.891, 18.515], [-1.589, -3.415, 18.496], [-1.239, -6.17, 18.513], [-7.899, -8.96, 18.553], [-1.026, -1.876, 20.712], [-3.121, -3.728, 20.712], [-2.77, -6.507, 20.712], [-2.419, -9.285, 20.712], [-5.567, -2.802, 20.712], [-5.216, -5.581, 20.712], [-4.864, -8.359, 20.712], [-3.472, -0.95, 20.712], [-7.661, -4.654, 20.712], [-7.31, -7.433, 20.712], [-6.959, -10.212, 20.712], [-1.959, -0.641, 22.868], [-4.053, -2.493, 22.868], [-3.702, -5.272, 22.868], [-3.351, -8.05, 22.868], [-6.499, -1.567, 22.868], [-6.148, -4.346, 22.868], [-5.797, -7.124, 22.868], [-5.446, -9.903, 22.868], [-1.608, -3.42, 22.868], [-1.256, -6.198, 22.868], [-7.891, -8.977, 22.868]]}, "structure_relaxed_by_DFT": {"cell_angstrom": [[-6.986, 0.0, 0.0], [-1.041, -10.188, 0.0], [0.0, 0.0, 28.368]], "elements": ["O", "O", "O", "O", "O", "O", "Al", "Al", "Al", "Al", "Al", "Al", "Al", "Al", "O", "O", "O", "O", "O", "O", "O", "O", "O", "O", "O", "O", "Al", "Al", "Al", "Al", "Al", "Al", "Al", "Al", "O", "O", "O", "O", "O", "O", "O", "O", "O", "O", "O", "O", "Al", "Al", "Al", "Al", "Al", "Al", "Al", "Al", "O", "O", "O", "O", "O", "O", "O", "O", "O", "O", "O", "O", "Al", "Al", "Al", "Al", "Al", "Al", "Al", "Al", "O", "O", "O", "O", "O", "O", "Os", "Os", "Os", "Os", "Os", "Os", "Os", "Os", "Os", "Os", "Os", "Os", "Os", "Os", "Os", "Os", "Os", "Os", "Os", "Os", "Os", "Os", "Os", "Os", "Os", "Os", "Os", "Os", "Os", "Os", "Os", "Os", "Os", "Os", "Os", "Os", "Os", "Os", "Os", "Os", "Os", "Os", "Os", "Os"], "positions_angstrom": [[-2.269, -5.097, 5.5], [-1.748, -0.003, 5.5], [-4.524, -3.286, 5.752], [-5.044, -8.379, 5.752], [-6.476, -1.809, 5.753], [-6.997, -6.903, 5.753], [-2.913, -3.767, 6.387], [-3.434, -8.861, 6.387], [-1.103, -1.332, 6.388], [-1.623, -6.426, 6.388], [-4.738, -1.608, 6.476], [-5.259, -6.702, 6.476], [-6.262, -3.488, 6.475], [-6.782, -8.582, 6.475], [-1.038, -3.317, 7.044], [-1.558, -8.411, 7.044], [-2.978, -1.778, 7.046], [-3.499, -6.872, 7.046], [-5.76, -5.094, 7.277], [-5.24, -0.0, 7.277], [-5.5, -2.548, 7.971], [-6.021, -7.641, 7.971], [-0.75, -0.761, 8.097], [-1.271, -5.855, 8.097], [-3.264, -4.333, 8.097], [-3.785, -9.427, 8.097], [-6.073, -1.021, 8.82], [-6.594, -6.115, 8.82], [-4.927, -4.073, 8.821], [-5.447, -9.167, 8.821], [-1.46, -4.03, 8.76], [-1.98, -9.124, 8.76], [-2.555, -1.064, 8.76], [-3.076, -6.158, 8.76], [-6.75, -4.314, 9.521], [-7.271, -9.407, 9.521], [-4.249, -0.78, 9.521], [-4.77, -5.874, 9.521], [-2.007, -2.547, 9.713], [-2.527, -7.641, 9.713], [-2.277, -5.09, 10.266], [-1.739, 0.005, 10.282], [-4.507, -3.333, 10.475], [-5.027, -8.443, 10.489], [-6.48, -1.776, 10.466], [-7.016, -6.89, 10.458], [-2.831, -3.586, 11.172], [-3.335, -8.698, 11.224], [-1.167, -1.495, 11.18], [-1.71, -6.597, 11.168], [-4.672, -1.513, 11.164], [-5.23, -6.621, 11.148], [-6.3, -3.611, 11.197], [-6.824, -8.72, 11.229], [-1.022, -3.304, 11.86], [-1.529, -8.399, 11.94], [-2.986, -1.77, 11.883], [-3.554, -6.854, 11.858], [-5.821, -5.138, 12.019], [-5.226, -0.048, 12.067], [-5.515, -2.574, 12.693], [-6.028, -7.653, 12.722], [-0.752, -0.803, 12.898], [-1.342, -5.813, 12.81], [-3.269, -4.257, 12.945], [-3.706, -9.359, 12.949], [-5.963, -1.008, 13.532], [-6.574, -6.047, 13.467], [-5.022, -3.864, 13.919], [-5.391, -9.057, 13.836], [-1.482, -3.971, 13.465], [-1.941, -8.972, 13.67], [-2.508, -1.054, 13.5], [-3.222, -6.079, 13.439], [-6.936, -4.396, 14.232], [-7.219, -9.525, 14.245], [-4.11, -0.762, 14.233], [-4.861, -5.717, 14.221], [-1.967, -2.539, 14.449], [-2.49, -7.375, 14.385], [-1.003, -1.867, 16.31], [-3.014, -3.584, 16.287], [-2.663, -6.623, 16.363], [-2.481, -9.313, 16.401], [-5.49, -2.786, 16.33], [-5.088, -5.592, 16.369], [-4.847, -8.361, 16.37], [-3.505, -0.869, 16.369], [-7.521, -4.609, 16.326], [-7.166, -7.31, 16.375], [-6.979, -10.04, 16.37], [-1.896, -0.575, 18.439], [-3.996, -2.436, 18.436], [-3.596, -5.178, 18.399], [-3.282, -7.966, 18.492], [-6.435, -1.482, 18.424], [-6.061, -4.246, 18.429], [-5.721, -7.039, 18.468], [-5.39, -9.809, 18.447], [-1.527, -3.339, 18.427], [-1.177, -6.105, 18.431], [-7.836, -8.87, 18.467], [-0.963, -1.81, 20.59], [-3.057, -3.663, 20.59], [-2.706, -6.441, 20.59], [-2.355, -9.22, 20.59], [-5.503, -2.737, 20.59], [-5.152, -5.515, 20.59], [-4.801, -8.294, 20.59], [-3.408, -0.884, 20.59], [-7.597, -4.589, 20.59], [-7.246, -7.368, 20.59], [-6.895, -10.146, 20.59], [-1.895, -0.576, 22.746], [-3.99, -2.428, 22.746], [-3.638, -5.206, 22.746], [-3.287, -7.985, 22.746], [-6.435, -1.502, 22.746], [-6.084, -4.28, 22.746], [-5.733, -7.059, 22.746], [-5.382, -9.837, 22.746], [-1.544, -3.354, 22.746], [-1.193, -6.133, 22.746], [-7.828, -8.911, 22.746]]}, "run_times": ["search of a film's placings with PET-MAD (124 atoms): 83 s on 16 vCPUs (Intel Xeon).", "r²SCAN+rVV10 relaxation of a slab, 5 runs (44 to 124 atoms): 62 to 1,037 s each on 16 vCPUs (AMD EPYC, Intel Xeon).", "r²SCAN+rVV10 levels of a slab (124 atoms): 75 s on 16 vCPUs (AMD EPYC)."]}